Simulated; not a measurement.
{"formula": "Hf2Pd2InBi", "space_group": "I-42d", "property": "Seebeck coefficient against doping and temperature", "of": {"carriers": "holes"}, "method": {"name": "Boltzmann equation at a constant relaxation time, on HSE06's bands with spin–orbit coupling, as our own script fitted them to its levels and r²SCAN's", "program": "The DFT code and BoltzTraP2 26.3.1", "known_error": "In our tests on 16 doped crystals with gaps under 1 eV in r²SCAN, it missed 66 measured coefficients by 20 μV/K in the median, and nine in ten by under 70."}, "notes": ["BoltzTraP2 interpolated the bands from 277 k-points that symmetry leaves distinct, and misses further points near the edges by about 4 meV.", "In an intermetallic compound of a transition metal, HSE06 can make the gap far too wide.", "The undoped values hang on the gap, and the coefficient above all on the assumption that electrons and holes have the same relaxation time. At 300 K they hold only for a perfect crystal, since a real one's defects can outnumber so few carriers.", "Each mass is that of one parabolic band with as many holes and the same conductivity or Seebeck coefficient. Those are of the holes alone, and count the undoped crystal's own among them.", "The values without an axis are for grains of all orientations side by side.", "While one sign of carrier conducts, the coefficient depends on how the relaxation time changes with energy, and not on its length. The second set of values has scattering in proportion to the density of states, which in doped crystals missed measurements by more, nearly always falling short, and sometimes had the wrong sign.", "The highest power factor is sought among the dopings of 10¹⁷ to 10²¹ per cm³ that give the coefficient the carriers' own sign, and leave the Fermi level within 0.5 eV of the gap.", "Doping only moves the Fermi level in the static crystal's bands, which is crude at 10²¹ per cm³. Phonon drag and polarons are left out, and whether the crystal can be so doped or so heated isn't calculated.", "The remaining notes are on the crystal's structure and ground state.", "Without spin–orbit coupling, the gap in r²SCAN of a compound of Pb, Bi or Po can be far wider than the real one, as it is in PbTe and Bi₂Te₃."], "caution": "Some of these results are doubtful; see the notes after them.", "values": {"net_doping_per_cm3": [1e+18, 1e+19, 1e+20, 1e+21], "seebeck_coefficient_microvolt_per_K": {"300 K": [572, 374, 183, 50], "600 K": [112, 429, 261, 91], "900 K": [-42, 107, 291, 124]}, "seebeck_coefficient_with_scattering_by_density_of_states_microvolt_per_K": {"300 K": [530, 334, 147, 29], "600 K": [-60, 366, 218, 53], "900 K": [-124, -3, 236, 76]}, "seebeck_coefficient_by_axis_microvolt_per_K": {"a": {"300 K": [572, 375, 185, 50], "600 K": [105, 428, 262, 92], "900 K": [-46, 104, 292, 125]}, "c": {"300 K": [571, 373, 181, 48], "600 K": [127, 429, 260, 88], "900 K": [-34, 114, 289, 120]}}, "conductivity_over_relaxation_time_1e18_per_ohm_m_s": {"300 K": [0.037, 0.37, 3.8, 39], "600 K": [0.12, 0.4, 3.8, 37], "900 K": [0.97, 1.0, 3.8, 34]}, "conductivity_over_relaxation_time_by_axis_1e18_per_ohm_m_s": {"a": {"300 K": [0.037, 0.37, 3.9, 39], "600 K": [0.12, 0.4, 3.9, 37], "900 K": [0.99, 1.0, 3.8, 35]}, "c": {"300 K": [0.037, 0.37, 3.8, 38], "600 K": [0.11, 0.39, 3.8, 36], "900 K": [0.93, 0.96, 3.7, 33]}}, "undoped_seebeck_coefficient_microvolt_per_K": {"300 K": -194, "600 K": -87, "900 K": -59}, "undoped_seebeck_coefficient_with_scattering_by_density_of_states_microvolt_per_K": {"300 K": -534, "600 K": -216, "900 K": -137}, "undoped_seebeck_coefficient_by_axis_microvolt_per_K": {"a": {"300 K": -245, "600 K": -93, "900 K": -63}, "c": {"300 K": -56, "600 K": -74, "900 K": -52}}, "undoped_conductivity_over_relaxation_time_1e18_per_ohm_m_s": {"300 K": 0.00042, "600 K": 0.12, "900 K": 0.97}, "undoped_conductivity_over_relaxation_time_by_axis_1e18_per_ohm_m_s": {"a": {"300 K": 0.00046, "600 K": 0.12, "900 K": 1.0}, "c": {"300 K": 0.00035, "600 K": 0.11, "900 K": 0.93}}, "undoped_carriers_of_each_sign_per_cm3": {"300 K": 4400000000000000.0, "600 K": 1.3e+18, "900 K": 1.1e+19}, "fermi_level_below_the_valence_band_top_eV": {"300 K": [-0.11, -0.05, 0.03, 0.2], "600 K": [-0.23, -0.14, -0.02, 0.19], "900 K": [-0.26, -0.22, -0.08, 0.17]}, "conductivity_mass_in_electron_masses": {"300 K": [0.76, 0.76, 0.73, 0.73], "600 K": [0.74, 0.74, 0.73, 0.76], "900 K": [0.76, 0.76, 0.77, 0.83]}, "seebeck_mass_in_electron_masses": {"300 K": [1.8, 1.8, 1.8, 1.7], "600 K": [1.7, 1.7, 1.7, 1.6], "900 K": [1.7, 1.7, 1.7, 1.6]}, "highest_power_factor_over_relaxation_time_1e10_W_per_m_K2_s": {"300 K": 14, "600 K": 36, "900 K": 55}, "doping_at_that_power_factor_per_cm3": {"300 K": 2e+20, "600 K": 4e+20, "900 K": 6e+20}, "seebeck_coefficient_at_that_power_factor_microvolt_per_K": {"300 K": 131, "600 K": 147, "900 K": 160}, "gap_of_these_bands_eV": 0.46}, "structure": {"cell": {"a": 6.383, "c": 12.807}, "sites": [["Hf", "8c", 0, 0, 0.2441], ["Pd", "8d", 0.2478, 0.25, 0.125], ["In", "4a", 0, 0, 0], ["Bi", "4b", 0, 0, 0.5]], "relaxed_in": "r²SCAN", "starting_structure": "a calculated one from the Open Quantum Materials Database"}, "ground_state": {"method": "r²SCAN", "program": "dft", "energy_above_hull_meV_per_atom": 0, "magnetic_order": "none"}, "notes_on_the_results": {"notes": ["The bands are r²SCAN's, corrected by a fit to HSE06's own levels at 35 k-points. Near the edges the fit misses a point that is left out of it by about 4 meV, on average.", "The bands have a gap of 0.46 eV, against a gap of 0.38 eV in r²SCAN with spin–orbit coupling.", "Within 0.3 eV of their top, the valence bands have maxima at Γ (one valley), at Γ (one valley, 0.02 eV lower) and at Γ (one valley, 0.05 eV lower).", "The undoped crystal's own electrons and holes change the coefficient by 10 μV/K or more up to 10¹⁹ per cm³ at 600 K and up to 10²⁰ at 900 K, and the second set's often at heavier doping and lower temperature too. Those values, of which some even have their sign reversed, hang on the gap, and on giving electrons and holes the same relaxation time."]}, "run_times": {"this_property": ["r²SCAN+SOC single point with band energies, 9 runs (12 atoms, 75 k-points): from 37 s (bands at 5 k-points) to 1.9 min (bands at 45 k-points) on 16 vCPUs (Intel Xeon), summing to 11 min.", "Gaussian-process model of a hybrid's correction to the bands, 3 runs: 2 s each on 4 vCPUs (Intel Xeon), summing to 6 s.", "HSE06+SOC single point with band energies, 5 runs (12 atoms, 16 k-points, bands at 6 k-points, light settings): 72 s to 2.9 min each on 32 vCPUs, summing to 11 min.", "BoltzTraP2, band interpolation and Boltzmann transport (12 atoms, 20 bands, 277 irreducible k-points): 10 s on 4 vCPUs (Intel Xeon).", "BoltzTraP2, band interpolation and search for valleys (12 atoms, 20 bands, 277 irreducible k-points): 11 s on 4 vCPUs (Intel Xeon).", "Together these used 8.7 vCPU-hours."]}}